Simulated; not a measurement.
{"material": "Hf0.5Zr0.5O2 with Ga on 6.25% of the cation sites and compensating vacancies on 1.56% of the O sites, as a (001) film at +3% biaxial strain", "series": ["Hf0.5Zr0.5O2 with 2 X on cation sites and 1 anion vacancy, in a cell of 32 formula units, as a (001) film at +3% strain: the element X changes", "Hf0.5Zr0.5O2 with 2 Ga on cation sites and 1 anion vacancy, in a cell of 32 formula units, as a (001) film: the strain changes", "Fluorite oxides with 2 Ga on cation sites and 1 anion vacancy, in a cell of 32 formula units, as a (001) film at +3% strain: the host changes"], "method": "Plane-wave PAW DFT in our DFT code, with static nuclei, in a neutral periodic cell of 32 formula units, Hf15Zr15Ga2O63. Structures were searched with the learned potential PET-MAD, which also proposed the steps, and relaxed on r²SCAN+rVV10's forces at the k-point (¼, ¼, ¼). Values in r²SCAN, PBEsol and LDA are each relaxed again in that functional, on its own lattice, and HSE06's are single points on the r²SCAN+rVV10 structures. Energies, gaps and charges are taken on four k-points that include Γ, after a search for lower electronic states, which also tries spin in the main method, and in the others if the gap is narrow. A gap is between the last filled and the first empty level there, a defect's included. The smooth cutoff is centred at 570 eV, or 510 eV in HSE06. The film is a bulk cell with no surfaces, whose plane is held at this strain from the same composition's stress-free polar phase (positive is tensile). It can stretch and shear out of that plane. The polar phase's long axis is a, its polar and spacer layers alternate along b, and its polar axis is c. Space groups are those of the pure oxides. Each phase was tested for a plateau by relaxing its atoms further, towards 0.001 eV/Å, and then its cell if they moved, and any fall of over 0.5 meV per formula unit was kept. The cations are in one fixed quasi-random arrangement. Coordinations are Hoppe's effective ones, with their weighted bond lengths. PET-MAD tried each compensating vacancy or guest anion on each site in turn, separately in each stress-free phase. The search for the tetragonal phase leans against forms in which Hf and Zr lose their eighth bond, and of two searches for a sevenfold phase, one that keeps it whole is preferred to one that half collapses. Each rival phase is clamped to the same plane, in the lowest of the orientations that fit it best. The polar phase has the film's named orientation, and is listed again in its own lowest one, which is the fair match for its rivals. Lattices are in the first one's axes. The orientations that are tried follow the pure phase's shape and symmetry, so with dopants or vacancies an untried one can lie lower. The other methods keep the main one's orientations, which needn't be their lowest, as the functionals differ in how far they favour a denser one. A phase that wasn't found may last in an orientation that fits less well. Two cells' levels are lined up by the mean electrostatic potential at their O atoms. There is no vibrational, surface or interface energy.", "known_errors": ["The checks against measurements give mean differences, for r²SCAN+rVV10 unless another method is named. Our marks were set beforehand. A value's is in brackets, and changes between compositions or stresses have to be within 50% of their size, with 80% going the right way.", "The polar phase's lattice constants, against measured ones of HfO2 with Ce, Y or Zr and of ZrO2: 0.6% off on 16 values (mark 1%). This met our marks.", "The HSE06 gap, against a film of Hf0.5Zr0.5O2: 6% too high on 1 value (mark 10%). This met our marks.", "The tetragonal phase's energy over the monoclinic's at 0 K, against the heats of that change in hot HfO2 and ZrO2: 28% too high on 2 values (mark 30%); the change is 98% off. This missed our marks.", "Whether the dopants with which one lab found a high remanent polarisation (Y, La, Sr, Ba, Nd, Sm and Er) favour polar over monoclinic HfO2, at 6.25%, more than those with a low one (Al, Ga, In, Mg, Co and Ni): 42 of 42 pairs go the right way. This met our marks. The order within either group wasn't tested.", "Which way HfO2's phases move with more Y, Sr, Ba, Mg or Ce, against experiment: 5 of 6 go the right way. This met our marks. The wrong one is Mg's.", "Other dopants weren't checked, nor the effects of vacancies or strain.", "VASP's r²SCAN+rVV10 differs by 6% on 23 energies (of 36 meV per formula unit on average).", "In undoped crystals, on 33 energies (of 47 meV per formula unit on average), the differences from the RPA are 6% for r²SCAN+rVV10, 33% for r²SCAN, 13% for PBEsol, 35% for LDA and 50% for HSE06.", "A doped cell's stress-free phases are searched twice, the second time harder. So a lower form may remain.", "Another quasi-random arrangement of the dopants changed 84 energies between phases by 24% on average, and 28 meV per formula unit at most."], "energy_over_the_monoclinic_phase_meV_per_formula_unit": {"antipolar orthorhombic (Pbca)": {"r²SCAN+rVV10": 85.5, "r²SCAN": 110.6, "PBEsol": 101.1, "LDA": 84.8, "HSE06": 124.9, "methods_agree_on_the_sign": "yes"}, "best-oriented polar": {"r²SCAN+rVV10": 70.0, "r²SCAN": 81.8, "PBEsol": 87.5, "LDA": 79.8, "HSE06": 92.7, "methods_agree_on_the_sign": "yes"}}, "lowest_of_these": {"r²SCAN+rVV10": "monoclinic", "r²SCAN": "monoclinic", "PBEsol": "monoclinic", "LDA": "monoclinic", "HSE06": "monoclinic"}, "phases": {"polar orthorhombic (Pca2₁)": {"search": "PET-MAD relaxed 17 starts, of which 14 kept this phase, and r²SCAN+rVV10 refined 2.", "not_found": "In r²SCAN+rVV10 it distorted past our own limits for counting it as that phase, or changed its variant. It ended 0.35 Å rms from the pure polar phase, with 8 atoms over 0.7 Å from its sites, and 44% of the way to the monoclinic phase. That end lies at +81.0 meV per formula unit from the monoclinic phase."}, "monoclinic (P2₁/c)": {"search": "PET-MAD relaxed 18 starts, of which 18 kept this phase, and r²SCAN+rVV10 refined 2.", "r²SCAN+rVV10": {"a_b_c_A": [5.401, 5.178, 5.087], "angles_deg": [90.2, 99.4, 90.0], "volume_per_cation_site_A3": 35.09, "by_element": {"Ga": {"coordination": 4.9, "bond_A": 1.974, "bader_charge_e": 1.99}, "Hf": {"coordination": 6.5, "bond_A": 2.127, "bader_charge_e": 2.72}, "Zr": {"coordination": 6.4, "bond_A": 2.135, "bader_charge_e": 2.68}, "O": {"coordination": 3.3, "bond_A": 2.124, "bader_charge_e": -1.35}}, "mean_stress_in_the_plane_GPa": 4.0}, "r²SCAN": {"a_b_c_A": [5.422, 5.189, 5.102], "angles_deg": [90.2, 99.5, 90.0]}, "PBEsol": {"a_b_c_A": [5.392, 5.174, 5.084], "angles_deg": [90.2, 99.7, 90.0]}, "LDA": {"a_b_c_A": [5.341, 5.135, 5.041], "angles_deg": [90.2, 99.7, 90.0]}, "gap_eV": {"r²SCAN+rVV10": 4.27, "r²SCAN": 4.33, "PBEsol": 3.71, "LDA": 3.68, "HSE06": 5.4}, "lowest_sites_found": [{"what": "anion vacancy", "bonded_sites": ["Ga", "Hf", "Zr"], "nearest_dopant_A": 2.1}]}, "antipolar orthorhombic (Pbca)": {"search": "PET-MAD relaxed 17 starts, of which 17 kept this phase, and r²SCAN+rVV10 refined 1.", "r²SCAN+rVV10": {"a_b_c_A": [5.401, 5.178, 4.883], "angles_deg": [90.3, 90.5, 90.0], "volume_per_cation_site_A3": 34.14, "by_element": {"Ga": {"coordination": 4.8, "bond_A": 1.989, "bader_charge_e": 1.98}, "Hf": {"coordination": 6.8, "bond_A": 2.152, "bader_charge_e": 2.73}, "Zr": {"coordination": 6.6, "bond_A": 2.16, "bader_charge_e": 2.68}, "O": {"coordination": 3.3, "bond_A": 2.143, "bader_charge_e": -1.35}}, "mean_stress_in_the_plane_GPa": 10.8}, "r²SCAN": {"a_b_c_A": [5.422, 5.189, 4.898], "angles_deg": [90.3, 90.5, 90.0]}, "PBEsol": {"a_b_c_A": [5.392, 5.174, 4.877], "angles_deg": [90.3, 90.5, 90.0]}, "LDA": {"a_b_c_A": [5.341, 5.135, 4.835], "angles_deg": [90.3, 90.5, 90.0]}, "gap_eV": {"r²SCAN+rVV10": 4.07, "r²SCAN": 4.12, "PBEsol": 3.58, "LDA": 3.55, "HSE06": 5.21}, "lowest_sites_found": [{"what": "anion vacancy", "bonded_sites": ["Ga", "Zr", "Zr"], "nearest_dopant_A": 2.2}]}, "tetragonal (P4₂/nmc)": {"search": "PET-MAD relaxed 1 start, of which 0 kept this phase, and r²SCAN+rVV10 refined 1.", "not_found": "In r²SCAN+rVV10 it relaxed to a structure nearer to the polar phase. It ended 0.16 Å rms from the pure polar phase, with 0 atoms over 0.7 Å from its sites, and 24% of the way to the Pbcn phase. That end lies at +74.3 meV per formula unit from the monoclinic phase."}, "best-oriented polar": {"search": "PET-MAD relaxed 18 starts, of which 18 kept this phase, and r²SCAN+rVV10 refined 1.", "r²SCAN+rVV10": {"a_b_c_A": [5.401, 5.178, 4.942], "angles_deg": [90.3, 90.1, 90.0], "volume_per_cation_site_A3": 34.55, "by_element": {"Ga": {"coordination": 4.9, "bond_A": 1.968, "bader_charge_e": 2.0}, "Hf": {"coordination": 6.3, "bond_A": 2.128, "bader_charge_e": 2.73}, "Zr": {"coordination": 6.3, "bond_A": 2.142, "bader_charge_e": 2.69}, "O": {"coordination": 3.2, "bond_A": 2.125, "bader_charge_e": -1.35}}, "mean_stress_in_the_plane_GPa": 7.8}, "r²SCAN": {"a_b_c_A": [5.422, 5.189, 4.964], "angles_deg": [90.2, 90.2, 90.0]}, "PBEsol": {"a_b_c_A": [5.392, 5.174, 4.935], "angles_deg": [90.4, 90.1, 90.0]}, "LDA": {"a_b_c_A": [5.341, 5.135, 4.888], "angles_deg": [90.4, 90.1, 90.0]}, "gap_eV": {"r²SCAN+rVV10": 3.93, "r²SCAN": 4.0, "PBEsol": 3.53, "LDA": 3.5, "HSE06": 5.07}}, "non-polar orthorhombic (Pbcn)": {"not_found": "It wasn't found without stress, so it wasn't tried as a film."}}, "r²SCAN+rVV10_structure_of_the_polar_start's_end": {"cell_A": [[10.802, 0.0, 0.0], [0.0, 10.355, 0.0], [-0.774, 0.001, 9.957]], "fractional_positions": {"Ga": "0.9857 0.0151 0.9955; 0.2303 0.4802 0.2705", "Hf": "0.0252 0.0174 0.5096; 0.9884 0.2683 0.7810; 0.0144 0.5134 0.4848; 0.9929 0.7820 0.2686; 0.2798 0.2418 0.5032; 0.2595 0.7324 0.4830; 0.4767 0.2453 0.2518; 0.4850 0.2748 0.7777; 0.5325 0.5128 0.0102; 0.5095 0.5110 0.4870; 0.4907 0.7740 0.2779; 0.7375 0.9778 0.7767; 0.7580 0.2374 0.9894; 0.7793 0.2345 0.5118; 0.7770 0.7367 0.0094", "Zr": "0.9819 0.2413 0.2446; 0.0253 0.5169 0.0132; 0.9748 0.7413 0.7473; 0.2258 0.0137 0.2452; 0.2378 0.9853 0.7650; 0.2575 0.2415 0.0040; 0.2269 0.5077 0.7443; 0.2864 0.7181 0.0217; 0.5053 0.0141 0.9896; 0.5247 0.0183 0.5113; 0.4761 0.7382 0.7427; 0.7267 0.0129 0.2467; 0.7433 0.4754 0.2772; 0.7276 0.5098 0.7435; 0.7621 0.7380 0.4860", "O": "0.1329 0.1581 0.1324; 0.1119 0.1441 0.3803; 0.1962 0.0991 0.6123; 0.1054 0.1048 0.8833; 0.0537 0.4110 0.1869; 0.1798 0.4069 0.4339; 0.0598 0.4099 0.6640; 0.1523 0.3839 0.9015; 0.1985 0.5810 0.1153; 0.1092 0.6432 0.3615; 0.1338 0.6414 0.6163; 0.1181 0.6576 0.8810; 0.0704 0.9118 0.1368; 0.1532 0.8917 0.3962; 0.0659 0.9038 0.6891; 0.3802 0.1083 0.1214; 0.3623 0.1057 0.3763; 0.4417 0.1535 0.6185; 0.3563 0.1248 0.8658; 0.3105 0.3412 0.1836; 0.4274 0.3445 0.4222; 0.3128 0.3480 0.6823; 0.4190 0.3548 0.9471; 0.4509 0.6560 0.1128; 0.3588 0.6055 0.3594; 0.3821 0.6070 0.6134; 0.3673 0.6038 0.8733; 0.3132 0.8449 0.1834; 0.4174 0.8479 0.4415; 0.3070 0.8363 0.6620; 0.3774 0.8706 0.9087; 0.6302 0.1439 0.1155; 0.6143 0.1453 0.3747; 0.6949 0.0926 0.6123; 0.6080 0.1344 0.8627; 0.5646 0.4049 0.1878; 0.6760 0.4020 0.4489; 0.5577 0.4175 0.6708; 0.6571 0.3902 0.9065; 0.7000 0.5919 0.1106; 0.6126 0.6335 0.3616; 0.6307 0.6452 0.6157; 0.6128 0.6442 0.8736; 0.5574 0.9153 0.1667; 0.6544 0.8888 0.4033; 0.5592 0.9049 0.6881; 0.6625 0.8954 0.9407; 0.8820 0.1039 0.1144; 0.8639 0.1070 0.3757; 0.9457 0.1546 0.6158; 0.8548 0.1218 0.8606; 0.8074 0.3285 0.1701; 0.9100 0.3604 0.4083; 0.8153 0.3438 0.6885; 0.9173 0.3535 0.9435; 0.9470 0.6633 0.1094; 0.8663 0.6186 0.3605; 0.8841 0.6058 0.6149; 0.8625 0.6121 0.8721; 0.8138 0.8488 0.1837; 0.9204 0.8566 0.4389; 0.8088 0.8363 0.6662; 0.9052 0.8698 0.9044"}}, "run_times": ["one phase's search with PET-MAD, and its r²SCAN+rVV10 relaxations in our DFT code, 5 runs (95 atoms): 739 to 1,706 s each on 4 vCPUs (AMD EPYC).", "one phase's search with PET-MAD, and its r²SCAN+rVV10 relaxations in our DFT code, 5 runs (95 atoms): 730 to 2,903 s each on 8 vCPUs (AMD EPYC).", "tighter r²SCAN+rVV10 relaxations of the phases in our DFT code, 4 runs (95 atoms): 64 to 209 s each on 8 vCPUs (AMD EPYC, Intel Xeon).", "one phase's r²SCAN+rVV10 relaxations in our DFT code as a clamped film, with starts and steps from PET-MAD, 5 runs (95 atoms): 183 to 545 s each on 8 vCPUs (AMD EPYC, Intel Xeon).", "r²SCAN+rVV10 single points in our DFT code, with a search for lower electronic states and Bader charges (95 atoms): 1,483 s on 8 vCPUs (Intel Xeon).", "the phases, bands and saddle relaxed again in r²SCAN, in our DFT code, with steps from PET-MAD (95 atoms): 190 s on 8 vCPUs (AMD EPYC).", "tighter r²SCAN relaxations of the phases in our DFT code (95 atoms): 523 s on 8 vCPUs (Intel Xeon).", "r²SCAN single points in our DFT code, with a search for lower electronic states (95 atoms): 215 s on 8 vCPUs (AMD EPYC).", "the phases, bands and saddle relaxed again in PBEsol, in our DFT code, with steps from PET-MAD (95 atoms): 375 s on 8 vCPUs (Intel Xeon).", "tighter PBEsol relaxations of the phases in our DFT code (95 atoms): 147 s on 8 vCPUs (AMD EPYC).", "PBEsol single points in our DFT code, with a search for lower electronic states (95 atoms): 91 s on 8 vCPUs (AMD EPYC).", "the phases, bands and saddle relaxed again in LDA, in our DFT code, with steps from PET-MAD (95 atoms): 291 s on 8 vCPUs (Intel Xeon).", "tighter LDA relaxations of the phases in our DFT code (95 atoms): 260 s on 8 vCPUs (Intel Xeon).", "LDA single points in our DFT code, with a search for lower electronic states (95 atoms): 130 s on 8 vCPUs (Intel Xeon).", "HSE06 single points in our DFT code, with a search for lower electronic states (95 atoms): 29 s on one H100."]}